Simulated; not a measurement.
{"series": "Core levels after adsorption of HCOOH on the bare (100) faces of group IV", "what_changes": "the crystal", "about": "These values are gathered from the members' own records, and the series may have further members that aren't given here. A pair of members is compared in the methods that have both. The methods disagree on it if two put it in opposite orders, each by more than any stated margin, and it's otherwise too close to tell if one is within that margin. Signs are counted likewise. A percentage is null where the mean size is within the margin. Agreement between methods doesn't show that they're right.", "quantities": [{"quantity": "O 1s binding energy from the clean face's vacuum level, in eV", "methods_and_checks": ["Plane-wave PAW DFT in VASP 6.6.1, as the difference of total energies with and without a core hole, corrected on a surface for the hole's periodic images. Each functional takes the same structure, which r²SCAN+rVV10 in our DFT code relaxed, mostly from a learned potential's proposal. Each element's binding energies are tied to one measured line, so the functionals' agreement on their size shows little, and it's their changes between members that test them. The runs have a frozen core, and on our test molecules r²SCAN's 2p shifts of Al, Si, P and S were on average 6 to 7% larger than all-electron PySCF's, by up to 0.6 eV, and some metals' were off by as large a share or more. A small shift whose initial- and final-state parts nearly cancel can be off by a larger one. A member with unlike atoms of an element gives the sort that its note names. Unless the quantity names an element, that atom can be of another element from one member to the next, as the one that binds comes first. Outside metals each face has its own zero, its vacuum level, so a change of binding energy between faces includes that of their potentials, and spectra wouldn't show it as it stands. Members can differ in their site and coverage, and their own records have the known errors."], "members": [{"member": "bare Si(100), with buckled dimers (p(2×2))", "note": "1s of O in HCOOH, bonded to C, and to Si of the surface", "r²SCAN": 535.95, "HSE06": 535.89, "PBEsol": 536.04}, {"member": "bare Si₀.₅Ge₀.₅(100), with buckled dimers (p(2×2))", "note": "1s of O in HCOOH, bonded to C, and to Si of the surface; its own record has a doubt. Its energy was slow to settle, probably as electrons drifted into a level that the hole pulls down, so every functional's value may include some or all of that transfer.", "HSE06": 538.78, "PBEsol": 538.63}, {"member": "bare Ge(100), with buckled dimers (p(2×2))", "note": "1s of O in HCOOH, bonded to C, and to Ge of the surface; its own record has a doubt. Its energy was slow to settle, probably as electrons drifted into a level that the hole pulls down, so every functional's value may include some or all of that transfer.", "HSE06": 537.94, "PBEsol": 537.97}]}, {"quantity": "shift from free HCOOH's O bonded to C, in eV", "methods_and_checks": ["Plane-wave PAW DFT in VASP 6.6.1, as the difference of total energies with and without a core hole, corrected on a surface for the hole's periodic images. Each functional takes the same structure, which r²SCAN+rVV10 in our DFT code relaxed, mostly from a learned potential's proposal. Each element's binding energies are tied to one measured line, so the functionals' agreement on their size shows little, and it's their changes between members that test them. The runs have a frozen core, and on our test molecules r²SCAN's 2p shifts of Al, Si, P and S were on average 6 to 7% larger than all-electron PySCF's, by up to 0.6 eV, and some metals' were off by as large a share or more. A small shift whose initial- and final-state parts nearly cancel can be off by a larger one. A member with unlike atoms of an element gives the sort that its note names. Unless the quantity names an element, that atom can be of another element from one member to the next, as the one that binds comes first. Outside metals each face has its own zero, its vacuum level, so a change of binding energy between faces includes that of their potentials, and spectra wouldn't show it as it stands. Members can differ in their site and coverage, and their own records have the known errors."], "members": [{"member": "bare Si(100), with buckled dimers (p(2×2))", "note": "1s of O in HCOOH, bonded to C, and to Si of the surface; counted from free HCOOH's O bonded to C", "HSE06": -2.98, "PBEsol": -2.92}, {"member": "bare Si₀.₅Ge₀.₅(100), with buckled dimers (p(2×2))", "note": "1s of O in HCOOH, bonded to C, and to Si of the surface; counted from free HCOOH's O bonded to C; its own record has a doubt. Its energy was slow to settle, probably as electrons drifted into a level that the hole pulls down, so every functional's value may include some or all of that transfer.", "HSE06": -0.1, "PBEsol": -0.33}, {"member": "bare Ge(100), with buckled dimers (p(2×2))", "note": "1s of O in HCOOH, bonded to C, and to Ge of the surface; counted from free HCOOH's O bonded to C; its own record has a doubt. Its energy was slow to settle, probably as electrons drifted into a level that the hole pulls down, so every functional's value may include some or all of that transfer.", "HSE06": -0.93, "PBEsol": -0.99}]}, {"quantity": "C 1s binding energy from the clean face's vacuum level, in eV", "methods_and_checks": ["Plane-wave PAW DFT in VASP 6.6.1, as the difference of total energies with and without a core hole, corrected on a surface for the hole's periodic images. Each functional takes the same structure, which r²SCAN+rVV10 in our DFT code relaxed, mostly from a learned potential's proposal. Each element's binding energies are tied to one measured line, so the functionals' agreement on their size shows little, and it's their changes between members that test them. The runs have a frozen core, and on our test molecules r²SCAN's 2p shifts of Al, Si, P and S were on average 6 to 7% larger than all-electron PySCF's, by up to 0.6 eV, and some metals' were off by as large a share or more. A small shift whose initial- and final-state parts nearly cancel can be off by a larger one. A member with unlike atoms of an element gives the sort that its note names. Unless the quantity names an element, that atom can be of another element from one member to the next, as the one that binds comes first. Outside metals each face has its own zero, its vacuum level, so a change of binding energy between faces includes that of their potentials, and spectra wouldn't show it as it stands. Members can differ in their site and coverage, and their own records have the known errors."], "members": [{"member": "bare Si(100), with buckled dimers (p(2×2))", "note": "1s of C in HCOOH, bonded to H and 2 O, and to Si of the surface", "r²SCAN": 291.45, "HSE06": 291.47, "PBEsol": 291.44}, {"member": "bare Si₀.₅Ge₀.₅(100), with buckled dimers (p(2×2))", "note": "1s of C in HCOOH, bonded to H and 2 O; its own record has a doubt. Its energy was slow to settle, probably as electrons drifted into a level that the hole pulls down, so every functional's value may include some or all of that transfer.", "r²SCAN": 293.22, "HSE06": 293.61, "PBEsol": 292.86}, {"member": "bare Ge(100), with buckled dimers (p(2×2))", "note": "1s of C in HCOOH, bonded to H and 2 O; its own record has a doubt. Its energy was slow to settle, probably as electrons drifted into a level that the hole pulls down, so every functional's value may include some or all of that transfer.", "r²SCAN": 293.28, "HSE06": 293.6, "PBEsol": 293.13}], "agreement": {"margin": 0.1, "all methods": {"on_each_member's_sign": {"agree": 3, "disagree": 0}, "on_each_pair's_order": {"agree": 2, "disagree": 0, "too_close_to_tell": 1}}, "HSE06 against r²SCAN": {"on_each_member's_sign": {"agree": 3, "disagree": 0}, "on_each_pair's_order": {"agree": 2, "disagree": 0, "too_close_to_tell": 1}, "mean_difference": 0.243, "mean_absolute_difference_as_percent_of_the_mean_size": 0.1, "mean_absolute_difference_in_changes_between_members_as_percent_of_their_mean_size": 20.2}, "PBEsol against r²SCAN": {"on_each_member's_sign": {"agree": 3, "disagree": 0}, "on_each_pair's_order": {"agree": 2, "disagree": 0, "too_close_to_tell": 1}, "mean_difference": -0.173, "mean_absolute_difference_as_percent_of_the_mean_size": 0.1, "mean_absolute_difference_in_changes_between_members_as_percent_of_their_mean_size": 19.1}}}, {"quantity": "shift from free HCOOH's C bonded to H and 2 O, in eV", "methods_and_checks": ["Plane-wave PAW DFT in VASP 6.6.1, as the difference of total energies with and without a core hole, corrected on a surface for the hole's periodic images. Each functional takes the same structure, which r²SCAN+rVV10 in our DFT code relaxed, mostly from a learned potential's proposal. Each element's binding energies are tied to one measured line, so the functionals' agreement on their size shows little, and it's their changes between members that test them. The runs have a frozen core, and on our test molecules r²SCAN's 2p shifts of Al, Si, P and S were on average 6 to 7% larger than all-electron PySCF's, by up to 0.6 eV, and some metals' were off by as large a share or more. A small shift whose initial- and final-state parts nearly cancel can be off by a larger one. A member with unlike atoms of an element gives the sort that its note names. Unless the quantity names an element, that atom can be of another element from one member to the next, as the one that binds comes first. Outside metals each face has its own zero, its vacuum level, so a change of binding energy between faces includes that of their potentials, and spectra wouldn't show it as it stands. Members can differ in their site and coverage, and their own records have the known errors."], "members": [{"member": "bare Si(100), with buckled dimers (p(2×2))", "note": "1s of C in HCOOH, bonded to H and 2 O, and to Si of the surface; counted from free HCOOH's C bonded to H and 2 O", "r²SCAN": -4.28, "HSE06": -4.44, "PBEsol": -4.15}, {"member": "bare Si₀.₅Ge₀.₅(100), with buckled dimers (p(2×2))", "note": "1s of C in HCOOH, bonded to H and 2 O; counted from free HCOOH's C bonded to H and 2 O; its own record has a doubt. Its energy was slow to settle, probably as electrons drifted into a level that the hole pulls down, so every functional's value may include some or all of that transfer.", "r²SCAN": -2.51, "HSE06": -2.3, "PBEsol": -2.72}, {"member": "bare Ge(100), with buckled dimers (p(2×2))", "note": "1s of C in HCOOH, bonded to H and 2 O; counted from free HCOOH's C bonded to H and 2 O; its own record has a doubt. Its energy was slow to settle, probably as electrons drifted into a level that the hole pulls down, so every functional's value may include some or all of that transfer.", "r²SCAN": -2.44, "HSE06": -2.31, "PBEsol": -2.46}], "agreement": {"margin": 0.1, "all methods": {"on_each_member's_sign": {"agree": 3, "disagree": 0}, "on_each_pair's_order": {"agree": 2, "disagree": 0, "too_close_to_tell": 1}}, "HSE06 against r²SCAN": {"on_each_member's_sign": {"agree": 3, "disagree": 0}, "on_each_pair's_order": {"agree": 2, "disagree": 0, "too_close_to_tell": 1}, "mean_difference": 0.06, "mean_absolute_difference_as_percent_of_the_mean_size": 5.4, "mean_absolute_difference_in_changes_between_members_as_percent_of_their_mean_size": 20.1}, "PBEsol against r²SCAN": {"on_each_member's_sign": {"agree": 3, "disagree": 0}, "on_each_pair's_order": {"agree": 2, "disagree": 0, "too_close_to_tell": 1}, "mean_difference": -0.0333, "mean_absolute_difference_as_percent_of_the_mean_size": 3.9, "mean_absolute_difference_in_changes_between_members_as_percent_of_their_mean_size": 18.5}}}, {"quantity": "shift from free HCOOH's O bonded to H and C, in eV", "methods_and_checks": ["Plane-wave PAW DFT in VASP 6.6.1, as the difference of total energies with and without a core hole, corrected on a surface for the hole's periodic images. Each functional takes the same structure, which r²SCAN+rVV10 in our DFT code relaxed, mostly from a learned potential's proposal. Each element's binding energies are tied to one measured line, so the functionals' agreement on their size shows little, and it's their changes between members that test them. The runs have a frozen core, and on our test molecules r²SCAN's 2p shifts of Al, Si, P and S were on average 6 to 7% larger than all-electron PySCF's, by up to 0.6 eV, and some metals' were off by as large a share or more. A small shift whose initial- and final-state parts nearly cancel can be off by a larger one. A member with unlike atoms of an element gives the sort that its note names. Unless the quantity names an element, that atom can be of another element from one member to the next, as the one that binds comes first. Outside metals each face has its own zero, its vacuum level, so a change of binding energy between faces includes that of their potentials, and spectra wouldn't show it as it stands. Members can differ in their site and coverage, and their own records have the known errors."], "members": [{"member": "bare Si(100), with buckled dimers (p(2×2))", "note": "1s of O in HCOOH, bonded to H and C; counted from free HCOOH's O bonded to H and C", "r²SCAN": -3.62, "HSE06": -3.69, "PBEsol": -3.62}, {"member": "bare Si₀.₅Ge₀.₅(100), with buckled dimers (p(2×2))", "note": "1s of O in HCOOH, bonded to H and C; counted from free HCOOH's O bonded to H and C; its own record has a doubt. Its energy was slow to settle, probably as electrons drifted into a level that the hole pulls down, so every functional's value may include some or all of that transfer.", "r²SCAN": -1.87, "HSE06": -1.79, "PBEsol": -2.02}, {"member": "bare Ge(100), with buckled dimers (p(2×2))", "note": "1s of O in HCOOH, bonded to H and C; counted from free HCOOH's O bonded to H and C; its own record has a doubt. Its energy was slow to settle, probably as electrons drifted into a level that the hole pulls down, so every functional's value may include some or all of that transfer.", "r²SCAN": -1.73, "HSE06": -1.77, "PBEsol": -1.83}], "agreement": {"margin": 0.1, "all methods": {"on_each_member's_sign": {"agree": 3, "disagree": 0}, "on_each_pair's_order": {"agree": 2, "disagree": 0, "too_close_to_tell": 1}}, "HSE06 against r²SCAN": {"on_each_member's_sign": {"agree": 3, "disagree": 0}, "on_each_pair's_order": {"agree": 2, "disagree": 0, "too_close_to_tell": 1}, "mean_difference": -0.01, "mean_absolute_difference_as_percent_of_the_mean_size": 2.6, "mean_absolute_difference_in_changes_between_members_as_percent_of_their_mean_size": 7.9}, "PBEsol against r²SCAN": {"on_each_member's_sign": {"agree": 3, "disagree": 0}, "on_each_pair's_order": {"agree": 3, "disagree": 0}, "mean_difference": -0.0833, "mean_absolute_difference_as_percent_of_the_mean_size": 3.5, "mean_absolute_difference_in_changes_between_members_as_percent_of_their_mean_size": 7.9}}}, {"quantity": "shift from the substrate's own line, of a surface atom that the species has changed, in eV", "methods_and_checks": ["Plane-wave PAW DFT in VASP 6.6.1, as the difference of total energies with and without a core hole, corrected on a surface for the hole's periodic images. Each functional takes the same structure, which r²SCAN+rVV10 in our DFT code relaxed, mostly from a learned potential's proposal. Each element's binding energies are tied to one measured line, so the functionals' agreement on their size shows little, and it's their changes between members that test them. The runs have a frozen core, and on our test molecules r²SCAN's 2p shifts of Al, Si, P and S were on average 6 to 7% larger than all-electron PySCF's, by up to 0.6 eV, and some metals' were off by as large a share or more. A small shift whose initial- and final-state parts nearly cancel can be off by a larger one. A member with unlike atoms of an element gives the sort that its note names. Unless the quantity names an element, that atom can be of another element from one member to the next, as the one that binds comes first. Outside metals each face has its own zero, its vacuum level, so a change of binding energy between faces includes that of their potentials, and spectra wouldn't show it as it stands. Members can differ in their site and coverage, and their own records have the known errors."], "members": [{"member": "bare Si(100), with buckled dimers (p(2×2))", "note": "2p3/2 of surface Si bonded to 3 Si, and to O of the species", "r²SCAN": 0.6, "HSE06": 0.61, "PBEsol": 0.53}, {"member": "bare Si₀.₅Ge₀.₅(100), with buckled dimers (p(2×2))", "note": "2p3/2 of surface Si bonded to 2 Si and Ge, and to O of the species", "HSE06": 0.91, "PBEsol": 0.81}, {"member": "bare Ge(100), with buckled dimers (p(2×2))", "note": "3d5/2 of surface Ge bonded to 3 Ge, and to O of the species", "r²SCAN": 0.49, "HSE06": 0.55, "PBEsol": 0.44}]}]}